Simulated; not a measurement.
{"formula": "Sr3Ca", "space_group": "C2/m", "property": "magnetic ground state among collinear orders", "method": {"name": "r²SCAN", "program": "dft", "known_error": "On metals with no moment on V to Ni or in an f shell in our tests, it told rightly whether a magnet has a net moment or is an antiferromagnet in 4 of 7, gave moments to 7 of 18 that have no magnetic order, and made weak magnets' moments several times too large. Its competing phases and elements may have used any of our builds. Put on one zero, their energies agreed within 0.13 meV per atom in nine of ten, but about one magnetic run in fifty ended in another state."}, "notes": ["The moments are spins alone, and a site's is that within a sphere whose radius is about 0.4 of its atom's shortest bond.", "A label such as Sr1 counts that element's sites, in the structure's order."], "caution": "Some of these results are doubtful; see the notes after them.", "structure": {"cell": {"a": 14.054, "b": 4.218, "c": 7.282, "beta": 99.65}, "sites": [["Sr", "2a", 0, 0, 0], ["Sr", "4i", 0.2467, 0, 0.7443], ["Ca", "2d", 0, 0.5, 0.5]], "relaxed_in": "r²SCAN", "starting_structure": "a calculated one from the Alexandria database"}, "values": {"magnetic_order": "antiferromagnetic", "kind_of_order_is_decided_in_this_method": true, "net_moment_μB_per_formula_unit": 0.0}, "ground_state": {"method": "r²SCAN", "program": "dft", "energy_above_hull_meV_per_atom": 21}, "notes_on_the_results": {"notes": ["By their coarse meshes of k-points, the list's energies can be several meV off.", "Spins are parallel out to 7.28 Å, and opposed in all of the Sr1–Sr1 pairs at 7.34 Å and in none at 8.42 Å. The spins form alternating (100) layers, 6.9 Å apart. Only some starts reach its moments, and DFT often gives such a metal moments that the real one lacks, so this one's may not be real.", "This is the lowest state found from seven collinear starts. The list's distances and energies, per magnetic atom, are from rougher runs with fewer k-points, on the structure relaxed from parallel spins. With the two compared states relaxed and with the full k-points, this state lies 12.3 meV per magnetic atom below parallel spins. The atoms that count as magnetic here are 1/3 of the Sr."]}}